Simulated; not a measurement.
{"formula": "AgSbO3", "space_group": "Fd-3m", "property": "relaxed structure and ground state", "method": {"name": "r²SCAN+D3", "program": "dft", "in_general": "The crystal is relaxed with density functional theory in a plane-wave PAW code, using r²SCAN+D3, with spin. That is r²SCAN, a meta-GGA functional, with the D3(BJ) correction for dispersion forces. DFT starts from a learned potential's guess (PET-MAD or PET-OMat) where that lies near the starting structure, and from the starting structure too where the guess goes far. A few collinear magnetic orders are tried wherever a moment survives, and the relaxation keeps the starting symmetry unless such an order lowers it. All this is at 0 K, for perfectly ordered crystals, without zero-point energy, spin–orbit coupling or a Hubbard U. D3 adds an attraction between pairs of atoms, whose strength goes by their elements and their numbers of neighbours. It is used with Becke–Johnson damping and without its three-body term. D4 has one, but its pair terms differ too, since they depend on charges and have other fitted numbers. In the binding between layers, chains or molecules, that difference outweighed the triples in about half of 38 crystals that we compared. For some elements the pairs' strength can change abruptly with the number of neighbours, which put steps of up to 75 meV per atom in the energies of their measured crystals as we scaled the cells. Such steps turned up with Cr, Mn, Fe, Co, Ni, Ge, Mo, Tc, Ru, Pd, In, Sn, W, Re, Tl and Pb, though seldom with some of them."}, "values": {"volume_Å3_per_atom": 13.47, "density_g_per_cm3": 6.85, "formation_energy_eV_per_atom": -1.173, "band_gap_eV": 1.0, "least_direct_gap_eV": 1.0, "magnetic_order": "none"}, "structure": {"origin_choice": 2, "cell": {"a": 10.252}, "sites": [["Ag", "16c", 0, 0, 0], ["Sb", "16d", 0.5, 0.5, 0.5], ["O", "48f", 0.4253, 0.125, 0.125]], "relaxed_in": "r²SCAN+D3", "starting_structure": "a measured one from the Crystallography Open Database", "before_relaxation": {"space_group": "Fd-3m", "origin_choice": 2, "cell": {"a": 10.244}, "sites": [["Ag", "16c", 0, 0, 0], ["Sb", "16d", 0.5, 0.5, 0.5], ["O", "48f", 0.426, 0.125, 0.125]]}}, "measured": ["Measured at 298 K: a = 10.244 Å (Laurita et al., Inorganic Chemistry, 2013; COD 4336321). The relaxed volume is 0.2% larger. In the measured cell, the relaxed fractional coordinates put every atom within 0.01 Å of its measured place."], "notes_on_the_results": {"notes": ["Relaxed AgSbO₃: space group Fd-3m, 20 atoms in the primitive cell, 13.47 Å³ per atom, 6.85 g/cm³", "Neighbours: Ag has 6 O at 2.55 Å. Sb has 6 O at 1.97 Å [SbO₆ octahedron, angles 85 to 95°]. O has 2 Sb at 1.97 Å (134° apart) and 2 Ag at 2.55 Å. The shortest Ag–Ag distance is 3.62 Å, Ag–Sb 3.62 Å and Sb–Sb 3.62 Å.", "Formation energy: −1.173 eV per atom, from fcc Ag (space group Fm-3m), rhombohedral Sb (space group R-3m) and O₂ molecules.", "Magnetism: no moments. No lower state came from starting with parallel or opposed spins.", "Band gap (r²SCAN+D3): 1.00 eV, direct, at Γ."]}, "run_times": {"this_calculation": ["r²SCAN+D3 single point, 5 runs (20 atoms): from 6 s (4×4×4 k-mesh, light settings) to 20 s (4×4×4 k-mesh, spin-polarised) on 4 vCPUs (AMD EPYC), summing to 60 s.", "r²SCAN+D3 relaxation (20 atoms, 4×4×4 k-mesh, 5 steps): 19 s on 4 vCPUs (AMD EPYC).", "r²SCAN+D3 single point with band energies, 2 runs (20 atoms, 5×5×5 k-mesh): 13 s (bands at 12 k-points) and 14 s (bands at 32 k-points) on 4 vCPUs (AMD EPYC).", "s-dftd3, D3 dispersion energies at several volumes (20 atoms): 1 s on 4 vCPUs (Intel Xeon).", "Together these used 7.1 vCPU-minutes."]}}